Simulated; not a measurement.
{"formula": "MgAg2Au", "space_group": "P4/mmm", "property": "Bader charges", "method": {"name": "r²SCAN, with Bader's analysis of the density", "program": "our DFT code", "known_error": "In our tests on over 100 crystals, our DFT code's and VASP's mean charges of an element differed by 0.01 e in the median, and by about 0.3 e at most, in perchlorates, where our DFT code's match a calculation with all the electrons."}, "notes": ["A Bader charge is not an oxidation state: in a salt it's usually smaller, and in an alloy it also counts how the atoms share the space.", "Our own script averages the atoms' charges, and gives any maximum of the density on a bond between two like atoms of a non-metal or metalloid to those atoms.", "Electrons between the atoms, as in an electride, count as an atom's unless the density has a maximum there.", "The values leave out spin–orbit coupling."], "caution": "The crystal's structure or ground state is in some doubt; see the notes after the results.", "structure": {"cell": {"a": 4.041, "c": 4.255}, "sites": [["Mg", "1a", 0, 0, 0], ["Ag", "2e", 0, 0.5, 0.5], ["Au", "1c", 0.5, 0.5, 0]], "relaxed_in": "r²SCAN", "starting_structure": "a calculated one from the Alexandria database"}, "values": {"mean_charges_e": {"Mg": 1.6, "Ag": -0.3, "Au": -1.01}, "mean_basin_volumes_Å3": {"Mg": 6.0, "Ag": 19.5, "Au": 24.6}}, "ground_state": {"method": "r²SCAN", "program": "our DFT code", "energy_above_hull_meV_per_atom": 47, "magnetic_order": "none"}, "notes_on_the_results": {"notes": ["The remaining notes are on the crystal's structure and ground state.", "The crystal's relaxation began in space group Pmmm with 4 atoms in the primitive cell, and ended within 0.03 Å of the higher symmetry of space group P4/mmm.", "Another structure of this formula, one from OQMD in space group I4/mmm, lies 6 meV per atom below the crystal."]}, "run_times": {"this_property": ["Our DFT code, r²SCAN single point with Bader charges (4 atoms, 3,042 k-points): 10 s on 4 vCPUs (AMD EPYC)."]}}